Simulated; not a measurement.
{"formula": "Ta5NbMo4", "space_group": "P4/mmm", "property": "Bader charges", "method": {"name": "r²SCAN, with Bader's analysis of the density", "program": "our DFT code", "known_error": "In our tests on over 100 crystals, our DFT code's and VASP's mean charges of an element differed by 0.01 e in the median, and by about 0.3 e at most, in perchlorates, where our DFT code's match a calculation with all the electrons."}, "notes": ["Sites are numbered by element in the order of the structure's list, and are given only where an element's atoms differ by 0.05 e or more.", "A Bader charge is not an oxidation state: in a salt it's usually smaller, and in an alloy it also counts how the atoms share the space.", "Our own script averages the atoms' charges, and gives any maximum of the density on a bond between two like atoms of a non-metal or metalloid to those atoms.", "Electrons between the atoms, as in an electride, count as an atom's unless the density has a maximum there.", "The values leave out spin–orbit coupling."], "structure": {"cell": {"a": 3.226, "c": 16.246}, "sites": [["Ta", "1a", 0, 0, 0], ["Ta", "2g", 0, 0, 0.1972], ["Ta", "2g", 0, 0, 0.3933], ["Nb", "1d", 0.5, 0.5, 0.5], ["Mo", "2h", 0.5, 0.5, 0.0987], ["Mo", "2h", 0.5, 0.5, 0.2974]], "relaxed_in": "r²SCAN", "starting_structure": "a calculated one from the Alexandria database"}, "values": {"mean_charges_e": {"Ta": 0.43, "Nb": 0.12, "Mo": -0.57}, "charges_of_unlike_sites_e": {"Ta1": 0.56, "Ta2": 0.57, "Ta3": 0.24}, "mean_basin_volumes_Å3": {"Ta": 16.1, "Nb": 17.1, "Mo": 17.9}}, "ground_state": {"method": "r²SCAN", "program": "our DFT code", "energy_above_hull_meV_per_atom": 13, "magnetic_order": "none"}, "run_times": {"this_property": ["Our DFT code, r²SCAN single point with Bader charges (10 atoms, 484 k-points): 41 s on 4 vCPUs (AMD EPYC)."]}}